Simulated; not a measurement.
{"formula": "CrSiO3", "space_group": "C2/c", "property": "band gap", "method": {"name": "HSE06, without phonons or spin–orbit coupling", "program": "dft", "known_error": "In our tests on 44 magnetic insulators of 3d metals, HSE06 missed the measured gap, mostly an edge of absorption, by 0.7 eV on average, and was usually too wide."}, "notes": ["Coordinates of k are in the reciprocal axes of the conventional cell.", "The remaining notes are on the crystal's structure and ground state.", "r²SCAN+U can choose the wrong magnetic order, or give one to a crystal that really has none."], "caution": "The crystal's structure or ground state is in some doubt; see the notes after the results.", "values": {"band_gap_eV": 2.49, "gap_type": "indirect", "valence_top_at": "zone-boundary point k = (1, 0, 0)", "conduction_bottom_at": "Γ", "least_direct_gap_eV": 2.68, "least_direct_gap_at": "Γ", "sizes_of_the_largest_moments_within_atomic_spheres_μB": {"Cr": 3.16}}, "structure": {"cell": {"a": 10.095, "b": 9.217, "c": 5.317, "beta": 111.39}, "sites": [["Cr", "4e", 0, 0.0999, 0.25], ["Cr", "4e", 0, 0.7347, 0.25], ["Si", "8f", 0.2073, 0.4114, 0.2266], ["O", "8f", 0.1202, 0.0955, 0.6495], ["O", "8f", 0.1281, 0.2583, 0.1413], ["O", "8f", 0.1523, 0.4959, 0.4418]], "relaxed_in": "r²SCAN+U (U = 1 eV on Cr)", "starting_structure": "a calculated one from the Open Quantum Materials Database"}, "ground_state": {"method": "r²SCAN+U", "program": "dft", "energy_above_hull_meV_per_atom": 110, "band_gap_eV": 0.95, "magnetic_order": "antiferromagnetic"}, "notes_on_the_results": {"notes": ["The remaining notes are on the crystal's structure and ground state.", "The lowest calculated mixture of competing phases rests on the fitted energy of Cr, with which that metal's compounds are usually off by 0.1 eV for each of its atoms, and seldom by over 0.3. Alloys and other metal-rich compounds of Cr are left out in r²SCAN+U, and one of them might lower the mixture."]}, "run_times": {"this_property": ["HSE06 single point with band energies (20 atoms, 36 k-points, bands at 4 k-points, spin-polarised): 60 s on 16 vCPUs (AMD EPYC)."]}}